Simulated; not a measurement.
{"series": "Core levels after adsorption of Hf(NMe2)4 on the bare (100) faces of cubic nitrides and carbides", "what_changes": "the compound", "about": "These values are gathered from the members' own records, and the series may have further members that aren't given here. A pair of members is compared in the methods that have both. The methods disagree on it if two put it in opposite orders, each by more than any stated margin, and it's otherwise too close to tell if one is within that margin. Signs are counted likewise. A percentage is null where the mean size is within the margin. Agreement between methods doesn't show that they're right.", "quantities": [{"quantity": "Hf 4f7/2 binding energy from the Fermi level, in eV", "methods_and_checks": ["Plane-wave PAW DFT in VASP 6.6.1, as the difference of total energies with and without a core hole, corrected on a surface for the hole's periodic images. Each functional takes the same structure, which r²SCAN+rVV10 in our DFT code relaxed, mostly from a learned potential's proposal. Each element's binding energies are tied to one measured line, so the functionals' agreement on their size shows little, and it's their changes between members that test them. The runs have a frozen core, and on our test molecules r²SCAN's 2p shifts of Al, Si, P and S were on average 6 to 7% larger than all-electron PySCF's, by up to 0.6 eV, and some metals' were off by as large a share or more. A small shift whose initial- and final-state parts nearly cancel can be off by a larger one. A member with unlike atoms of an element gives the sort that its note names. Unless the quantity names an element, that atom can be of another element from one member to the next, as the one that binds comes first. Outside metals each face has its own zero, its vacuum level, so a change of binding energy between faces includes that of their potentials, and spectra wouldn't show it as it stands. Members can differ in their site and coverage, and their own records have the known errors."], "members": [{"member": "bare TiN(100)", "note": "4f7/2 of Hf in Hf(NMe2)4, bonded to 4 N, and to N of the surface; its sort is unchecked against measurements", "r²SCAN": 15.95, "RPBE": 15.8, "PBEsol": 15.66}, {"member": "bare cubic TaN(100), distorted", "note": "4f7/2 of Hf in Hf(NMe2)4, bonded to 4 N, and to N of the surface; its own record has a doubt; its sort is unchecked against measurements. Here the slab is probably too thin or too distorted, so Ta's lines may be off by 0.8 eV, which can be most of a shift, and others are less sure.", "r²SCAN": 15.93, "RPBE": 15.77, "PBEsol": 15.63}], "agreement": {"margin": 0.1, "all methods": {"on_each_member's_sign": {"agree": 2, "disagree": 0}, "on_each_pair's_order": {"agree": 0, "disagree": 0, "too_close_to_tell": 1}}, "RPBE against r²SCAN": {"on_each_member's_sign": {"agree": 2, "disagree": 0}, "on_each_pair's_order": {"agree": 0, "disagree": 0, "too_close_to_tell": 1}, "mean_difference": -0.155, "mean_absolute_difference_as_percent_of_the_mean_size": 1.0, "mean_absolute_difference_in_changes_between_members_as_percent_of_their_mean_size": null}, "PBEsol against r²SCAN": {"on_each_member's_sign": {"agree": 2, "disagree": 0}, "on_each_pair's_order": {"agree": 0, "disagree": 0, "too_close_to_tell": 1}, "mean_difference": -0.295, "mean_absolute_difference_as_percent_of_the_mean_size": 1.9, "mean_absolute_difference_in_changes_between_members_as_percent_of_their_mean_size": null}}}, {"quantity": "shift from free Hf(NMe2)4's Hf bonded to 4 N, in eV", "methods_and_checks": ["Plane-wave PAW DFT in VASP 6.6.1, as the difference of total energies with and without a core hole, corrected on a surface for the hole's periodic images. Each functional takes the same structure, which r²SCAN+rVV10 in our DFT code relaxed, mostly from a learned potential's proposal. Each element's binding energies are tied to one measured line, so the functionals' agreement on their size shows little, and it's their changes between members that test them. The runs have a frozen core, and on our test molecules r²SCAN's 2p shifts of Al, Si, P and S were on average 6 to 7% larger than all-electron PySCF's, by up to 0.6 eV, and some metals' were off by as large a share or more. A small shift whose initial- and final-state parts nearly cancel can be off by a larger one. A member with unlike atoms of an element gives the sort that its note names. Unless the quantity names an element, that atom can be of another element from one member to the next, as the one that binds comes first. Outside metals each face has its own zero, its vacuum level, so a change of binding energy between faces includes that of their potentials, and spectra wouldn't show it as it stands. Members can differ in their site and coverage, and their own records have the known errors."], "members": [{"member": "bare TiN(100)", "note": "4f7/2 of Hf in Hf(NMe2)4, bonded to 4 N, and to N of the surface; counted from free Hf(NMe2)4's Hf bonded to 4 N; its sort is unchecked against measurements", "r²SCAN": -1.53, "RPBE": -1.59, "PBEsol": -1.36}, {"member": "bare cubic TaN(100), distorted", "note": "4f7/2 of Hf in Hf(NMe2)4, bonded to 4 N, and to N of the surface; counted from free Hf(NMe2)4's Hf bonded to 4 N; its own record has a doubt; its sort is unchecked against measurements. Here the slab is probably too thin or too distorted, so Ta's lines may be off by 0.8 eV, which can be most of a shift, and others are less sure.", "r²SCAN": -0.99, "RPBE": -1.06, "PBEsol": -0.8}], "agreement": {"margin": 0.1, "all methods": {"on_each_member's_sign": {"agree": 2, "disagree": 0}, "on_each_pair's_order": {"agree": 1, "disagree": 0}}, "RPBE against r²SCAN": {"on_each_member's_sign": {"agree": 2, "disagree": 0}, "on_each_pair's_order": {"agree": 1, "disagree": 0}, "mean_difference": -0.065, "mean_absolute_difference_as_percent_of_the_mean_size": 5.2, "mean_absolute_difference_in_changes_between_members_as_percent_of_their_mean_size": 1.9}, "PBEsol against r²SCAN": {"on_each_member's_sign": {"agree": 2, "disagree": 0}, "on_each_pair's_order": {"agree": 1, "disagree": 0}, "mean_difference": 0.18, "mean_absolute_difference_as_percent_of_the_mean_size": 14.3, "mean_absolute_difference_in_changes_between_members_as_percent_of_their_mean_size": 3.7}}}, {"quantity": "N 1s binding energy from the Fermi level, in eV", "methods_and_checks": ["Plane-wave PAW DFT in VASP 6.6.1, as the difference of total energies with and without a core hole, corrected on a surface for the hole's periodic images. Each functional takes the same structure, which r²SCAN+rVV10 in our DFT code relaxed, mostly from a learned potential's proposal. Each element's binding energies are tied to one measured line, so the functionals' agreement on their size shows little, and it's their changes between members that test them. The runs have a frozen core, and on our test molecules r²SCAN's 2p shifts of Al, Si, P and S were on average 6 to 7% larger than all-electron PySCF's, by up to 0.6 eV, and some metals' were off by as large a share or more. A small shift whose initial- and final-state parts nearly cancel can be off by a larger one. A member with unlike atoms of an element gives the sort that its note names. Unless the quantity names an element, that atom can be of another element from one member to the next, as the one that binds comes first. Outside metals each face has its own zero, its vacuum level, so a change of binding energy between faces includes that of their potentials, and spectra wouldn't show it as it stands. Members can differ in their site and coverage, and their own records have the known errors."], "members": [{"member": "bare TiN(100)", "note": "1s of N in Hf(NMe2)4, bonded to 2 C and Hf, and to Ti of the surface; the mean of 2 at 399.21 and 1 at 399.54 in r²SCAN; its own record has a doubt; its sort is unchecked against measurements. With a hole in every cell the work function is under 2 eV, so the species probably draws too many electrons.", "r²SCAN": 399.32, "RPBE": 399.25, "PBEsol": 399.34}, {"member": "bare cubic TaN(100), distorted", "note": "1s of N in Hf(NMe2)4, bonded to 2 C and Hf, and to Ta of the surface; the mean of 2 at 399.24 and 1 at 399.94 in r²SCAN; its own record has a doubt; its sort is unchecked against measurements. Here the slab is probably too thin or too distorted, so Ta's lines may be off by 0.8 eV, which can be most of a shift, and others are less sure. With a hole in every cell the work function is under 2 eV, so the species probably draws too many electrons.", "r²SCAN": 399.48, "RPBE": 399.43, "PBEsol": 399.49}], "agreement": {"margin": 0.1, "all methods": {"on_each_member's_sign": {"agree": 2, "disagree": 0}, "on_each_pair's_order": {"agree": 1, "disagree": 0}}, "RPBE against r²SCAN": {"on_each_member's_sign": {"agree": 2, "disagree": 0}, "on_each_pair's_order": {"agree": 1, "disagree": 0}, "mean_difference": -0.06, "mean_absolute_difference_as_percent_of_the_mean_size": 0.0, "mean_absolute_difference_in_changes_between_members_as_percent_of_their_mean_size": 12.5}, "PBEsol against r²SCAN": {"on_each_member's_sign": {"agree": 2, "disagree": 0}, "on_each_pair's_order": {"agree": 1, "disagree": 0}, "mean_difference": 0.015, "mean_absolute_difference_as_percent_of_the_mean_size": 0.0, "mean_absolute_difference_in_changes_between_members_as_percent_of_their_mean_size": 6.2}}}, {"quantity": "shift from free Hf(NMe2)4's N bonded to 2 C and Hf, in eV", "methods_and_checks": ["Plane-wave PAW DFT in VASP 6.6.1, as the difference of total energies with and without a core hole, corrected on a surface for the hole's periodic images. Each functional takes the same structure, which r²SCAN+rVV10 in our DFT code relaxed, mostly from a learned potential's proposal. Each element's binding energies are tied to one measured line, so the functionals' agreement on their size shows little, and it's their changes between members that test them. The runs have a frozen core, and on our test molecules r²SCAN's 2p shifts of Al, Si, P and S were on average 6 to 7% larger than all-electron PySCF's, by up to 0.6 eV, and some metals' were off by as large a share or more. A small shift whose initial- and final-state parts nearly cancel can be off by a larger one. A member with unlike atoms of an element gives the sort that its note names. Unless the quantity names an element, that atom can be of another element from one member to the next, as the one that binds comes first. Outside metals each face has its own zero, its vacuum level, so a change of binding energy between faces includes that of their potentials, and spectra wouldn't show it as it stands. Members can differ in their site and coverage, and their own records have the known errors."], "members": [{"member": "bare TiN(100)", "note": "1s of N in Hf(NMe2)4, bonded to 2 C and Hf, and to Ti of the surface; the mean of 2 at -1.04 and 1 at -0.71 in r²SCAN; counted from free Hf(NMe2)4's N bonded to 2 C and Hf; its own record has a doubt; its sort is unchecked against measurements. With a hole in every cell the work function is under 2 eV, so the species probably draws too many electrons.", "r²SCAN": -0.93, "RPBE": -1.02, "PBEsol": -0.89}, {"member": "bare cubic TaN(100), distorted", "note": "1s of N in Hf(NMe2)4, bonded to 2 C and Hf, and to Ta of the surface; the mean of 2 at -0.44 and 1 at 0.26 in r²SCAN; counted from free Hf(NMe2)4's N bonded to 2 C and Hf; its own record has a doubt; its sort is unchecked against measurements. Here the slab is probably too thin or too distorted, so Ta's lines may be off by 0.8 eV, which can be most of a shift, and others are less sure. With a hole in every cell the work function is under 2 eV, so the species probably draws too many electrons.", "r²SCAN": -0.21, "RPBE": -0.3, "PBEsol": -0.15}], "agreement": {"margin": 0.1, "all methods": {"on_each_member's_sign": {"agree": 2, "disagree": 0}, "on_each_pair's_order": {"agree": 1, "disagree": 0}}, "RPBE against r²SCAN": {"on_each_member's_sign": {"agree": 2, "disagree": 0}, "on_each_pair's_order": {"agree": 1, "disagree": 0}, "mean_difference": -0.09, "mean_absolute_difference_as_percent_of_the_mean_size": 15.8, "mean_absolute_difference_in_changes_between_members_as_percent_of_their_mean_size": 0.0}, "PBEsol against r²SCAN": {"on_each_member's_sign": {"agree": 2, "disagree": 0}, "on_each_pair's_order": {"agree": 1, "disagree": 0}, "mean_difference": 0.05, "mean_absolute_difference_as_percent_of_the_mean_size": 8.8, "mean_absolute_difference_in_changes_between_members_as_percent_of_their_mean_size": 2.8}}}, {"quantity": "C 1s binding energy from the Fermi level, in eV", "methods_and_checks": ["Plane-wave PAW DFT in VASP 6.6.1, as the difference of total energies with and without a core hole, corrected on a surface for the hole's periodic images. Each functional takes the same structure, which r²SCAN+rVV10 in our DFT code relaxed, mostly from a learned potential's proposal. Each element's binding energies are tied to one measured line, so the functionals' agreement on their size shows little, and it's their changes between members that test them. The runs have a frozen core, and on our test molecules r²SCAN's 2p shifts of Al, Si, P and S were on average 6 to 7% larger than all-electron PySCF's, by up to 0.6 eV, and some metals' were off by as large a share or more. A small shift whose initial- and final-state parts nearly cancel can be off by a larger one. A member with unlike atoms of an element gives the sort that its note names. Unless the quantity names an element, that atom can be of another element from one member to the next, as the one that binds comes first. Outside metals each face has its own zero, its vacuum level, so a change of binding energy between faces includes that of their potentials, and spectra wouldn't show it as it stands. Members can differ in their site and coverage, and their own records have the known errors."], "members": [{"member": "bare TiN(100)", "note": "1s of C in Hf(NMe2)4, bonded to 3 H and N; its own record has a doubt; its sort is unchecked against measurements. With a hole in every cell the work function is under 2 eV, so the species probably draws too many electrons.", "r²SCAN": 286.67, "RPBE": 286.55, "PBEsol": 286.44}, {"member": "bare cubic TaN(100), distorted", "note": "1s of C in Hf(NMe2)4, bonded to 3 H and N; its own record has a doubt; its sort is unchecked against measurements. Here the slab is probably too thin or too distorted, so Ta's lines may be off by 0.8 eV, which can be most of a shift, and others are less sure. With a hole in every cell the work function is under 2 eV, so the species probably draws too many electrons.", "r²SCAN": 287.2, "RPBE": 286.98, "PBEsol": 286.98}], "agreement": {"margin": 0.1, "all methods": {"on_each_member's_sign": {"agree": 2, "disagree": 0}, "on_each_pair's_order": {"agree": 1, "disagree": 0}}, "RPBE against r²SCAN": {"on_each_member's_sign": {"agree": 2, "disagree": 0}, "on_each_pair's_order": {"agree": 1, "disagree": 0}, "mean_difference": -0.17, "mean_absolute_difference_as_percent_of_the_mean_size": 0.1, "mean_absolute_difference_in_changes_between_members_as_percent_of_their_mean_size": 18.9}, "PBEsol against r²SCAN": {"on_each_member's_sign": {"agree": 2, "disagree": 0}, "on_each_pair's_order": {"agree": 1, "disagree": 0}, "mean_difference": -0.225, "mean_absolute_difference_as_percent_of_the_mean_size": 0.1, "mean_absolute_difference_in_changes_between_members_as_percent_of_their_mean_size": 1.9}}}, {"quantity": "shift from free Hf(NMe2)4's C bonded to 3 H and N, in eV", "methods_and_checks": ["Plane-wave PAW DFT in VASP 6.6.1, as the difference of total energies with and without a core hole, corrected on a surface for the hole's periodic images. Each functional takes the same structure, which r²SCAN+rVV10 in our DFT code relaxed, mostly from a learned potential's proposal. Each element's binding energies are tied to one measured line, so the functionals' agreement on their size shows little, and it's their changes between members that test them. The runs have a frozen core, and on our test molecules r²SCAN's 2p shifts of Al, Si, P and S were on average 6 to 7% larger than all-electron PySCF's, by up to 0.6 eV, and some metals' were off by as large a share or more. A small shift whose initial- and final-state parts nearly cancel can be off by a larger one. A member with unlike atoms of an element gives the sort that its note names. Unless the quantity names an element, that atom can be of another element from one member to the next, as the one that binds comes first. Outside metals each face has its own zero, its vacuum level, so a change of binding energy between faces includes that of their potentials, and spectra wouldn't show it as it stands. Members can differ in their site and coverage, and their own records have the known errors."], "members": [{"member": "bare TiN(100)", "note": "1s of C in Hf(NMe2)4, bonded to 3 H and N; counted from free Hf(NMe2)4's C bonded to 3 H and N (the mean of 8 such atoms, at 290.92 eV in r²SCAN, which lie from 290.85 to 290.98); its own record has a doubt; its sort is unchecked against measurements. With a hole in every cell the work function is under 2 eV, so the species probably draws too many electrons.", "r²SCAN": -1.54, "RPBE": -1.67, "PBEsol": -1.54}, {"member": "bare cubic TaN(100), distorted", "note": "1s of C in Hf(NMe2)4, bonded to 3 H and N; counted from free Hf(NMe2)4's C bonded to 3 H and N (the mean of 8 such atoms, at 290.92 eV in r²SCAN, which lie from 290.85 to 290.98); its own record has a doubt; its sort is unchecked against measurements. Here the slab is probably too thin or too distorted, so Ta's lines may be off by 0.8 eV, which can be most of a shift, and others are less sure. With a hole in every cell the work function is under 2 eV, so the species probably draws too many electrons.", "r²SCAN": -0.44, "RPBE": -0.68, "PBEsol": -0.42}], "agreement": {"margin": 0.1, "all methods": {"on_each_member's_sign": {"agree": 2, "disagree": 0}, "on_each_pair's_order": {"agree": 1, "disagree": 0}}, "RPBE against r²SCAN": {"on_each_member's_sign": {"agree": 2, "disagree": 0}, "on_each_pair's_order": {"agree": 1, "disagree": 0}, "mean_difference": -0.185, "mean_absolute_difference_as_percent_of_the_mean_size": 18.7, "mean_absolute_difference_in_changes_between_members_as_percent_of_their_mean_size": 10.0}, "PBEsol against r²SCAN": {"on_each_member's_sign": {"agree": 2, "disagree": 0}, "on_each_pair's_order": {"agree": 1, "disagree": 0}, "mean_difference": 0.01, "mean_absolute_difference_as_percent_of_the_mean_size": 1.0, "mean_absolute_difference_in_changes_between_members_as_percent_of_their_mean_size": 1.8}}}, {"quantity": "shift from the substrate's own line, of a surface atom that the species has changed, in eV", "methods_and_checks": ["Plane-wave PAW DFT in VASP 6.6.1, as the difference of total energies with and without a core hole, corrected on a surface for the hole's periodic images. Each functional takes the same structure, which r²SCAN+rVV10 in our DFT code relaxed, mostly from a learned potential's proposal. Each element's binding energies are tied to one measured line, so the functionals' agreement on their size shows little, and it's their changes between members that test them. The runs have a frozen core, and on our test molecules r²SCAN's 2p shifts of Al, Si, P and S were on average 6 to 7% larger than all-electron PySCF's, by up to 0.6 eV, and some metals' were off by as large a share or more. A small shift whose initial- and final-state parts nearly cancel can be off by a larger one. A member with unlike atoms of an element gives the sort that its note names. Unless the quantity names an element, that atom can be of another element from one member to the next, as the one that binds comes first. Outside metals each face has its own zero, its vacuum level, so a change of binding energy between faces includes that of their potentials, and spectra wouldn't show it as it stands. Members can differ in their site and coverage, and their own records have the known errors."], "members": [{"member": "bare TiN(100)", "note": "2p3/2 of surface Ti bonded to 5 N, and to N of the species; the mean of 1 at -0.10 and 2 at 0.19 in r²SCAN; its sort is unchecked against measurements", "r²SCAN": 0.09, "RPBE": 0.06, "PBEsol": 0.06}, {"member": "bare cubic TaN(100), distorted", "note": "4f7/2 of surface Ta bonded to 5 N, and to N of the species; its own record has a doubt; its sort is unchecked against measurements. Here the slab is probably too thin or too distorted, so Ta's lines may be off by 0.8 eV, which can be most of a shift, and others are less sure.", "r²SCAN": -0.1, "RPBE": -0.14, "PBEsol": -0.16}], "agreement": {"margin": 0.1, "all methods": {"on_each_member's_sign": {"agree": 0, "disagree": 0, "too_close_to_tell": 2}, "on_each_pair's_order": {"agree": 1, "disagree": 0}}, "RPBE against r²SCAN": {"on_each_member's_sign": {"agree": 0, "disagree": 0, "too_close_to_tell": 2}, "on_each_pair's_order": {"agree": 1, "disagree": 0}, "mean_difference": -0.035, "mean_absolute_difference_as_percent_of_the_mean_size": null, "mean_absolute_difference_in_changes_between_members_as_percent_of_their_mean_size": 5.3}, "PBEsol against r²SCAN": {"on_each_member's_sign": {"agree": 0, "disagree": 0, "too_close_to_tell": 2}, "on_each_pair's_order": {"agree": 1, "disagree": 0}, "mean_difference": -0.045, "mean_absolute_difference_as_percent_of_the_mean_size": null, "mean_absolute_difference_in_changes_between_members_as_percent_of_their_mean_size": 15.8}}}]}